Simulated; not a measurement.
{"formula": "La2MgSnC", "space_group": "P4/mmm", "property": "band gap", "method": {"name": "HSE06, without phonons or spin–orbit coupling, but for the values that name the coupling", "program": "dft", "known_error": "In our tests HSE06 closed several narrow gaps, of up to 0.3 eV, and an optical one of 0.75 eV. A zero can also be false where the real crystal has a lower symmetry."}, "structure": {"cell": {"a": 5.3, "c": 4.475}, "sites": [["La", "2e", 0, 0.5, 0.5], ["Mg", "1a", 0, 0, 0], ["Sn", "1c", 0.5, 0.5, 0], ["C", "1b", 0, 0, 0.5]], "relaxed_in": "r²SCAN", "starting_structure": "a calculated one from the Alexandria database"}, "values": {"band_gap_eV": 0.0, "band_gap_with_spin_orbit_eV": 0.0}, "ground_state": {"method": "r²SCAN", "program": "dft", "energy_above_hull_meV_per_atom": 58, "band_gap_eV": 0.0, "band_gap_with_spin_orbit_eV": 0.0, "magnetic_order": "none"}, "notes_on_the_results": {"notes": ["The valence and conduction bands overlap, by at least 0.61 eV.", "When HSE06 is made self-consistent with spin–orbit coupling, any gap is still under 0.05 eV."]}, "run_times": {"this_property": ["HSE06 single point with band energies (5 atoms, 108 k-points, bands at 7 k-points): 14 s on 16 vCPUs (AMD EPYC).", "HSE06+SOC single point (5 atoms, 108 k-points): 57 s on 16 vCPUs (AMD EPYC).", "Together these used 19 vCPU-minutes."]}}